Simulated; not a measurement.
{"formula": "Sc8PdAu2", "space_group": "C2/m", "property": "magnetic moments under pressure", "method": {"name": "r²SCAN, from cells of slightly less and more volume with the shape and atoms relaxed, at 0 K", "program": "our DFT code", "known_error": "In our tests of r²SCAN on three strongly magnetic metals, the net moment's fall with pressure was within 12% of the measured one in two of them, but three times too small in YFe₂, and in 29 crystals whose d ln m/d ln V was 1 or more, another meta-GGA found no magnetic order in half, and typically differed by a factor of two in the rest."}, "notes": ["The values leave out spin–orbit coupling."], "caution": "The crystal's structure or ground state is in some doubt; see the notes after the results.", "structure": {"cell": {"a": 16.133, "b": 4.792, "c": 6.447, "beta": 108.37}, "sites": [["Sc", "4i", 0.093, 0, 0.4489], ["Sc", "4i", 0.1639, 0, 0.9621], ["Sc", "4i", 0.3026, 0, 0.7009], ["Sc", "4i", 0.474, 0, 0.2226], ["Pd", "2a", 0, 0, 0], ["Au", "4i", 0.3163, 0, 0.2941]], "relaxed_in": "r²SCAN", "starting_structure": "a guess, made by putting other elements into a known structure and scaling its cell"}, "values": {"log_moment_slope_with_log_volume": 0.11, "hydrostatic_bulk_modulus_GPa": 80.6}, "ground_state": {"method": "r²SCAN", "program": "our DFT code", "energy_above_hull_meV_per_atom": 36, "magnetic_order": "antiferromagnetic", "kind_of_order_is_decided_in_this_method": false}, "repeats": [{"of": "a calculation under pressure", "report": ["This is VASP's calculation of the response to pressure, in r²SCAN, after the crystal was relaxed again.", "Under pressure: with 2% less and more volume (steps of 0.02 in ln V), and the shape and atoms relaxed, in the same magnetic order, the pressure changes by +1.58 and −1.63 GPa, which is a bulk modulus of 80.4 GPa.", "The integral of the spin density's size, which is 0.18 μB per atom, changes by +0.03% when squeezed and by +0.46% when stretched, so d ln m/d ln V is 0.11.", "To allow for noise, this repeat takes a kink 1.5 times as large as a first run would. It may leave a strained cell's shape less fully relaxed."], "run_times": {"this_calculation": ["The learned potential PET-OMat, finite-difference Hessian to precondition DFT's relaxation, 4 runs (22 atoms): 9 s each on 4 vCPUs, summing to 36 s."]}}], "notes_on_the_results": {"notes": ["With 2% less and more volume (steps of 0.02 in ln V), and the shape and atoms relaxed, in the same magnetic order, the pressure changes by +1.68 and −1.54 GPa, which is a bulk modulus of 80.6 GPa. Each 1% of volume changes a by 0.39%, b by 0.30% and c by 0.27%, and the angles too.", "The integral of the spin density's size, which is 0.18 μB per atom, changes by −0.31% when squeezed and by +0.12% when stretched, so d ln m/d ln V is 0.11.", "The remaining notes are on the crystal's structure and ground state.", "The magnetic order is undecided, since the lowest states are too close to rank with confidence. DFT often gives a metal weak moments that the real one lacks, so this one's may not be real."]}, "run_times": {"this_property": ["Our DFT code, r²SCAN relaxation in a fixed cell, 7 runs (22 atoms, 168 k-points, spin-polarised): from 84 s (2 steps) to 3.9 min (4 steps) on 16 vCPUs, summing to 17 min."]}}